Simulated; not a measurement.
{"formula": "MnSO4", "space_group": "Pnma", "property": "electronic permittivity and Born charges", "method": {"name": "HSE06 perturbation theory, with the ions held, on the structure from r²SCAN+U (U = 1.7 eV on Mn), in its magnetic order", "program": "dft", "known_error": "In our tests of HSE06 on 15 magnetic insulators, beside four in which it gave no value or didn't finish, the electronic permittivity was typically 6% from the measured one, and no crystal's mean error was much over 10%, except in two compounds of Eu, whose values were 20 and 51% too high."}, "notes": ["The indices and the reflectance, at normal incidence, hold well below the gap and above the vibrations, and the polarisability is by Clausius and Mossotti's relation. A single permittivity is a mean over directions, and the single index and the reflectance follow from the mean electronic permittivity. The principal indices are listed lowest first, and the birefringence is their spread.", "Tensors have x along a and y in the plane of a and b, and a Born tensor is that of the atom at its site's listed position, with a row for each direction of the field. An element's sites are numbered in the structure's order.", "The structure's stability wasn't tested in HSE06.", "The remaining notes are on the crystal's structure and ground state.", "In our tests on oxides of divalent Mn or Ni, the gap in r²SCAN with a U was mostly too narrow, by up to 1.8 eV.", "r²SCAN+U can choose the wrong magnetic order, or give one to a crystal that really has none."], "caution": "The crystal's structure or ground state is in some doubt; see the notes after the results.", "values": {"electronic_permittivity": 2.7, "refractive_index": 1.64, "principal_refractive_indices": [1.637, 1.643, 1.645], "birefringence": 0.008, "reflectance_below_the_gap": 0.059, "electronic_polarisability_Å3_per_formula_unit": 6.43, "electronic_permittivity_tensor": [[2.71, 0, 0], [0, 2.68, 0], [0, 0, 2.7]], "born_charges_e": [{"site": "Mn", "mean": 2.57, "tensor": [[2.57, -0.23, 0.23], [0.18, 2.59, 0.23], [0.09, -0.24, 2.54]]}, {"site": "S", "mean": 3.87, "tensor": [[4.04, 0, -0.24], [0, 3.58, 0], [0.18, 0, 3.99]]}, {"site": "O1", "mean": -1.65, "tensor": [[-1.27, 0, 0.71], [0, -1.28, 0], [0.67, 0, -2.4]]}, {"site": "O2", "mean": -1.72, "tensor": [[-2.85, 0, 0.08], [0, -1.39, 0], [-0.14, 0, -0.91]]}, {"site": "O3", "mean": -1.54, "tensor": [[-1.25, -0.42, -0.39], [-0.45, -1.75, -0.66], [-0.46, -0.65, -1.61]]}]}, "structure": {"cell": {"a": 8.852, "b": 6.98, "c": 4.832}, "sites": [["Mn", "4a", 0, 0, 0], ["S", "4c", 0.1796, 0.25, 0.4838], ["O", "4c", 0.1264, 0.25, 0.7759], ["O", "4c", 0.349, 0.25, 0.4734], ["O", "8d", 0.1272, 0.0747, 0.3469]], "relaxed_in": "r²SCAN+U (U = 1.7 eV on Mn)", "starting_structure": "a calculated one from the Open Quantum Materials Database"}, "ground_state": {"method": "r²SCAN+U", "program": "dft", "energy_above_hull_meV_per_atom": 0, "magnetic_order": "antiferromagnetic"}, "notes_on_the_results": {"notes": ["The remaining notes are on the crystal's structure and ground state.", "In rougher runs, whose k-points may differ, another magnetic order lies only 2.7 meV per Mn above the one that is given, and has a gap in r²SCAN+U that is about 0.4 eV narrower."]}, "run_times": {"this_property": ["HSE06 single point (24 atoms, 12 k-points, spin-polarised): 30 s on 16 vCPUs (AMD EPYC).", "HSE06 DFPT permittivity and Born charges with their ground state (24 atoms, 12 k-points, further k-points of its own for the field's response, spin-polarised): 5.3 min on 32 vCPUs (Intel Xeon).", "Together these used 3.0 vCPU-hours."]}}